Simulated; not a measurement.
{"formula": "BaSr2O3", "space_group": "Immm", "property": "point defect", "of": {"defect": "La on Ba's site"}, "method": {"name": "HSE06 supercell at one k-point, with the atoms held where r²SCAN left them after a search in PBEsol, and corrected for its size", "program": "VASP 6.6.1, with our DFT code for the band gap and the permittivities, and pydefect 0.10.1 for the correction"}, "notes": ["Charges from +2 to −1 were calculated, in a supercell of 54 atoms whose images lie 11.2 Å apart. There, at one mean-value k-point, away from Γ, VASP relaxed twelve defect structures with PBEsol, and then, with r²SCAN, the best at each charge that the defect held. A relaxation stops, often at its first step in the second functional, once it is predicted to gain under 4 meV more in the first or 8 meV in the second, and that gain is counted. One that runs out of steps may have up to 50 meV left. The size correction (after Kumagai and Oba) uses a static permittivity of 24 to 33 by axis.", "Only the nearest neighbours are listed, so longer bonds may be left out.", "The remaining notes are on the crystal's structure and ground state.", "The gap in r²SCAN is typically 20 to 30% too narrow, by our tests."], "caution": "Some of these results are doubtful; see the notes after them.", "values": {"host_band_gap_eV": 3.92, "stable_charges": [1, 0], "transition_levels": [{"charges": "+1/0", "above_valence_band_eV": 3.92, "below_conduction_band_eV": 0.0, "kind": "shallow donor"}]}, "structure": {"cell": {"a": 3.726, "b": 5.301, "c": 11.267}, "sites": [["Ba", "2a", 0, 0, 0], ["Sr", "4i", 0, 0, 0.3316], ["O", "2d", 0.5, 0, 0.5], ["O", "4j", 0.5, 0, 0.1783]], "relaxed_in": "r²SCAN", "starting_structure": "a calculated one from the Alexandria database"}, "ground_state": {"method": "r²SCAN", "program": "our DFT code", "energy_above_hull_meV_per_atom": 25, "magnetic_order": "none"}, "notes_on_the_results": {"notes": ["VASP then ran HSE06 on two of the defect's structures and on the perfect cell, with the atoms held. Those are the states that were stable in r²SCAN or might become so, with any other spin that lay lowest in PBEsol but that neither of the two could hold, and the hybrid hasn't tested any other charge. The valence-band top is the perfect cell's highest level, moved by r²SCAN's step from its k-point to the true top, and the gap of 3.9 eV is HSE06's by our DFT code.", "As the Fermi level rises through the gap, the defect's charge goes from +1 to 0. (+1/0) is shallow: no deeper state of its electron was found, and a hydrogen-like model with a calculated band mass of 0.5 free-electron masses binds it by under 0.01 eV. No negative state was found to be stable in the gap.", "Counting from the valence-band top, the study from r²SCAN's energies, in the same gap, has (+1/0) shallow, under 0.01 eV from the conduction-band bottom by a hydrogen-like model.", "At a charge of +1, it has 6 O at 2.45 to 2.53 Å, where Ba had 6 O at 2.65 to 2.74 Å.", "In HSE06 some of the charge is in a band at a charge of 0, so that state is left out.", "Where La has a partly filled d or f shell, its levels are less sure, since its structures and spins come from semilocal functionals, and a hybrid too can misplace such a shell. At a charge of −1 the extra electrons spread widely from each of the search's usual starting structures that settled in PBEsol, whose conduction band lies too low. So four distorted starting structures were relaxed again at a k-point where that band lies 0.28 eV higher. None gave a settled structure with those electrons localised in the gap. A DX centre isn't ruled out.", "These further numbers aren't settled. A state at a charge of 0 isn't counted, since some of the charge is in a band. If it is counted, then by HSE06's own states, at +1 and 0, (+1/0) lies 0.10 eV inside the conduction band. The energy of so spread an electron depends on the cell. At its one k-point, the perfect crystal's lowest empty level lies 0.34 eV above the conduction-band bottom, and the electron gains up to 0.13 eV by exchange with itself.", "A shallow level's depth isn't the hybrid's own, since the model takes its mass and permittivity from the study in r²SCAN. HSE06 often makes so wide a gap too narrow, by a few tenths of an eV or, in the widest, by over 2 eV, so levels may lie further from one edge or both than is given, and one just inside the true gap may be missed.", "Another form of this crystal is 4 meV per atom lower, so this one may be unstable to a distortion that this supercell can't hold."], "on_the_method": {"known_error": "Twenty donors' levels were 0.13 eV from measured ones on average, but the eight deeper than 0.1 eV were 0.3 off and the worst 1.2."}}, "run_times": {"this_property": ["Our DFT code, r²SCAN single point (6 atoms, 72 k-points): 7 s on 4 vCPUs (AMD EPYC).", "Our DFT code, HSE06 single point with band energies (6 atoms, 72 k-points, bands at 1 k-point): 9 s on 16 vCPUs (AMD EPYC).", "Our DFT code, r²SCAN single point with band energies (6 atoms, 243 k-points, bands at 4 k-points): 8 s on 4 vCPUs (AMD EPYC).", "Our DFT code, r²SCAN DFPT Γ-point phonons, permittivity and Born charges with their ground state (6 atoms, 135 k-points, further k-points of its own for the field's response): 19 s on 16 vCPUs (AMD EPYC).", "pydefect, finite-size charge corrections, 12 runs: 2 to 3 s each on 4 vCPUs (AMD EPYC), summing to 34 s.", "Its runs, timed or not, include those on the perfect crystal, and the semilocal search for the defect's structures."]}}